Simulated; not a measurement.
{"formula": "TiSe2", "space_group": "P6_3mc", "property": "relaxed structure and formation energy", "method": {"name": "r²SCAN+rVV10", "program": "dft", "known_error": "On layered crystals in our tests, it missed measured formation enthalpies by 0.08 eV per atom and volumes by 1.9% on average. Its competing phases and elements may have used any of our builds. Put on one zero, their energies agreed within 0.13 meV per atom in nine of ten, but about one magnetic run in fifty ended in another state."}, "notes": ["A learned potential took the relaxation's first steps, and DFT finished it. No distortion of lower symmetry was looked for, except any that an order of spins or orbitals brings, so the crystal may be unstable against one.", "The hull is built from a list of measured and predicted phases of these elements, in the same method. Most of those were relaxed by a learned potential and then loosely by DFT, which in a few left the potential's cell as it was.", "In our tests the cohesive energies of 22 transition metals missed by 0.4 eV per atom on average, and a compound carries its elements' errors in proportion.", "The states at the Fermi level are averaged over about 0.1 eV.", "A label such as Se1 counts that element's sites, in the structure's order.", "The formation energy is relative to ω-Ti (lower in r²SCAN+rVV10 than its usual form) and trigonal Se."], "structure": {"cell": {"a": 3.542, "c": 12.391}, "sites": [["Ti", "2b", "1/3", "2/3", 0], ["Se", "2a", 0, 0, 0.1232], ["Se", "2b", "1/3", "2/3", 0.3775]], "relaxed_in": "r²SCAN+rVV10", "before_relaxation": {"source": "a calculated one from the Open Quantum Materials Database", "space_group": "P6_3mc", "cell": {"a": 3.512, "c": 12.792}, "sites": [["Ti", "2b", "1/3", "2/3", 0], ["Se", "2a", 0, 0, 0.1221], ["Se", "2b", "1/3", "2/3", 0.3785]]}}, "values": {"formation_energy_eV_per_atom": -1.298, "energy_above_hull_meV_per_atom": 6, "cohesive_energy_eV_per_atom": 4.74, "band_gap_eV": 0.0, "states_at_fermi_level_per_eV_per_atom": 0.2, "unenhanced_sommerfeld_coefficient_mJ_per_K2_per_mol_of_atoms": 0.47, "density_g_per_cm3": 5.08, "volume_Å3_per_atom": 22.44, "magnetic_order": "none", "dimensions_of_bonding": 2, "is_polar": true, "nearest_neighbours_Å": {"Ti–Se": 2.55}, "neighbours": {"Ti": "6 Se at 2.55 Å [TiSe₆ octahedron]", "Se1": "3 Ti at 2.55 Å", "Se2": "3 Ti at 2.55 Å"}, "shortest_distances_of_other_pairs_Å": {"Ti–Ti": 3.54}, "lowest_mixture_of_other_formulas": [{"formula": "Ti13Se24", "space_group": "P-1", "share_of_atoms": 0.822, "formation_energy_eV_per_atom": -1.328, "structure_is_by_analogy": true}, {"formula": "TiSe3", "space_group": "P2_1/m", "share_of_atoms": 0.178, "formation_energy_eV_per_atom": -0.967, "structure_is_by_analogy": true}], "energy_above_that_mixture_meV_per_atom": -35}, "measured": ["Measured on TiSe2 (P-3m1): band gap 0.07 eV.", "Measured on TiSe2 (1T, normal state (1x1x1), P-3m1): band gap 0.07 eV (300 K, earlier equilibrium experiments).", "Measured on TiSe2 (1T, normal state (1x1x1), P-3m1): band gap 0.08 eV (300 K, ARPES).", "Measured on TiSe2 (P-3m1): cohesive energy 4.49 eV per atom (heats of formation).", "Measured on TiSe2 (hexagonal, P-3m1): density 5.26 g/cm³.", "Measured on TiSe2 (P-3m1): volume 21.60 Å³/atom (diffraction).", "Measured on TiSe2 (P-3m1): volume 21.80 Å³/atom (diffraction)."], "notes_on_the_results": {"notes": ["Through its 6 Se, Ti shares edges with 6 Ti.", "The strongest bonds, judged by their lengths, form layers, and the shortest contact between those is Se–Se at 3.76 Å.", "The crystal lies 6 meV per atom above another structure of this formula, in space group P-3m1. That structure has a formation energy of −1.305 eV per atom and 22.1 Å³ per atom, and is listed with 9 atoms in its primitive cell. On its own mesh of k-points, that structure's gap is zero in r²SCAN+rVV10.", "No lower state came from starting with parallel spins. The first, coarse run had moments, which died in the relaxation.", "It has no gap, as the valence and conduction bands overlap, by at least 0.30 eV."]}, "run_times": {"relaxation_and_ground_state": ["The learned potential PET-MAD, first guess at the structure, which DFT may not use (6 atoms): 15 s on 4 vCPUs (AMD EPYC).", "r²SCAN+rVV10 single point, 4 runs (6 atoms): from 9 s (300 k-points, light settings) to 14 s (300 k-points, spin-polarised, light settings) on 4 vCPUs (AMD EPYC), summing to 47 s.", "r²SCAN+rVV10 relaxation, 3 runs (6 atoms): from 11 s (363 k-points, spin-polarised, 6 steps) to 12 s (784 k-points, 5 steps) on 16 vCPUs (AMD EPYC), summing to 35 s.", "r²SCAN+rVV10 single point with band energies, 2 runs (6 atoms, 484 k-points): 13 s (bands at 180 k-points) and 14 s (bands at 449 k-points) on 16 vCPUs (AMD EPYC).", "r²SCAN+rVV10 single point with band energies (6 atoms, 484 k-points, bands at 18 k-points): 13 s on 4 vCPUs (AMD EPYC).", "Together these used 22 vCPU-minutes."]}}